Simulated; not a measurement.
{"material": "amorphous Ga₆₁In₁₅Zn₁₃Si₁₁ oxide", "nominal_atomic_percent": {"Ga": 24.5, "In": 6.02, "O": 59.84, "Si": 4.42, "Zn": 5.22}, "how_its_cells_were_made": "The learned potential PET-MAD-S 1.6 cooled 6 melts of about 98 atoms (starting temperature 2900 to 3300 K) at 63 to 74 K/ps, with its pressure corrected to DFT's, to 45% of their starting temperature, and then to 300 K in a few ps. VASP, in r²SCAN+rVV10 without spin, then relaxed each glass's atoms and volume at 0 K. Springs kept the hot anions from pairing. So fast a quench leaves more disorder than a real glass has, and the composition may really crystallise or unmix.", "cell": "Number 3 of 6. One cell's values scatter about the glass's.", "atoms_in_the_cell": {"Ga": 24, "In": 6, "O": 58, "Si": 4, "Zn": 5}, "structure": {"method": "A learned potential's quench, last relaxed in r²SCAN+rVV10 by our DFT code.", "cubic_cell_side_angstrom": 10.65, "positions_angstrom": {"Ga": [[2.68, 5.43, 10.24], [0.76, 5.38, 2.09], [8.55, 10.21, 2.9], [8.78, 7.58, 8.37], [3.69, 2.88, 7.6], [3.15, 8.06, 7.68], [0.11, 3.03, 0.19], [7.74, 0.12, 5.85], [5.99, 9.34, 8.16], [7.46, 9.8, 0.23], [3.47, 0.46, 3.11], [10.4, 4.49, 5.89], [8.92, 5.77, 0.37], [5.72, 1.34, 1.78], [8.71, 5.44, 3.49], [8.83, 1.01, 8.68], [1.66, 1.88, 5.59], [0.17, 9.66, 7.11], [6.0, 1.81, 9.45], [4.94, 8.25, 5.1], [0.82, 7.67, 9.96], [0.26, 10.46, 10.51], [5.02, 3.5, 3.98], [0.86, 10.39, 3.99]], "In": [[8.2, 4.2, 8.3], [6.81, 7.63, 2.23], [0.86, 7.29, 5.23], [5.62, 4.59, 0.44], [3.83, 6.06, 2.77], [8.13, 7.56, 5.56]], "O": [[9.74, 8.07, 6.83], [8.65, 3.69, 6.23], [2.06, 1.4, 3.86], [9.82, 5.96, 4.93], [7.49, 2.23, 8.45], [3.67, 4.68, 4.6], [10.11, 0.55, 3.0], [3.58, 3.94, 0.18], [6.17, 2.56, 0.47], [1.81, 2.79, 7.28], [9.68, 6.01, 2.06], [2.3, 6.96, 9.01], [4.05, 6.39, 0.67], [6.27, 8.24, 6.4], [8.5, 3.65, 3.6], [7.38, 6.56, 3.93], [1.36, 3.87, 9.64], [0.44, 3.13, 4.94], [4.4, 10.03, 4.9], [7.96, 1.52, 4.77], [4.22, 1.96, 9.02], [3.81, 6.98, 6.08], [0.5, 3.59, 1.93], [6.27, 4.68, 9.07], [2.38, 9.6, 3.17], [5.89, 8.91, 0.91], [1.25, 6.14, 0.52], [6.29, 3.62, 5.24], [0.51, 9.45, 8.92], [4.86, 7.76, 8.64], [7.5, 8.62, 9.09], [8.48, 8.82, 1.64], [3.92, 4.65, 7.27], [1.71, 8.55, 6.64], [7.92, 9.48, 4.53], [0.03, 8.66, 3.96], [4.97, 7.65, 3.41], [10.32, 2.14, 8.71], [7.86, 6.22, 7.46], [3.99, 0.75, 1.32], [8.99, 10.59, 7.21], [0.86, 8.92, 0.67], [7.18, 6.03, 0.86], [1.09, 1.41, 0.27], [0.73, 0.28, 5.84], [4.04, 9.81, 7.51], [6.11, 0.29, 6.77], [10.42, 4.59, 7.73], [7.27, 0.42, 1.83], [1.63, 5.52, 6.05], [3.75, 1.62, 6.19], [9.74, 6.91, 9.77], [6.26, 0.0, 9.56], [4.96, 1.74, 3.46], [9.22, 4.06, 10.36], [1.79, 6.46, 3.2], [5.27, 4.58, 2.53], [9.07, 0.18, 10.3]], "Si": [[0.65, 3.35, 8.3], [4.53, 0.18, 6.31], [7.78, 3.09, 5.0], [3.25, 5.41, 6.0]], "Zn": [[10.3, 2.44, 3.3], [1.23, 8.27, 2.38], [4.75, 7.94, 10.54], [5.96, 6.28, 8.09], [3.07, 2.04, 0.15]]}}, "density": {"method": "The volume that VASP's r²SCAN+rVV10 gave after the learned potential's quench.", "known_error": "It was 4% from the measured density (root mean square) in 45 oxide glasses and dense films.", "g_per_cm3": 5.13}, "thermal_conductivity": {"method": "Calculated by the harmonic theory of Allen and Feldman, in r²SCAN+rVV10 without spin, by our plane-wave PAW DFT code. That relaxed the cell's atoms again at its volume, to 0.003 eV/Å, and found its force constants by perturbation theory, at 500 eV and Γ. They were interpolated to 4×4×4 wavevectors, with the long-ranged forces of the Born charges. A mode's diffusivity sums its couplings to the others by the heat flux, and we gave that sum's delta function a Gaussian's standard deviation of 1.1 meV, which is four spacings of the lower half of the modes. The modes have Bose–Einstein statistics, and the structure is frozen at every temperature. Anharmonicity, the long free paths of sound waves, any electrons' heat and a film's interfaces are left out.", "known_error": "It usually reads low, and it failed its check on films. For about 55 bulk oxide glasses at room temperature, it gave a median 0.8 of the measured value, and 0.65 to 1.1 for eight in ten. About a quarter of those were measured as diffusivities, which we multiplied by our own heat capacities. For 19 oxide and nitride films the median was 0.8 too, but that range was 0.5 to 1.6, and it predicted the changes between one laboratory's films no better than assuming none. In–Zn and In–Ga–Zn oxides read 0.45 to 0.75, and no oxide of Hf or Zr could be checked. Other temperatures are nearly unchecked, and the cold values can be much lower still, as Si₃N₄'s was at 100 K.", "at_300_k_w_per_m_k": 0.749, "along_x_y_and_z_at_300_k_w_per_m_k": [0.72, 0.771, 0.757], "by_temperature_w_per_m_k": {"100 K": 0.433, "150 K": 0.565, "200 K": 0.65, "250 K": 0.709, "300 K": 0.749, "400 K": 0.8, "500 K": 0.828, "600 K": 0.845}}, "dielectric_response": {"method": "Perturbation theory in r²SCAN+rVV10 by our DFT code, on a shifted 2×2×2 mesh, with the ions' part from the harmonic modes at Γ. One soft mode can dominate that part in a cell.", "known_error": "These weren't themselves checked against measurements. In 356 oxide cells both constants were a median 2% above those of a method in VASP, whose static constant erred by about 25% against measured oxides. That one was 1.6 to 1.8 times too high for five of nine films with much La or Zr, and only 0.4 to 0.6 of the four highest measured constants, those of Nb₂O₅, SrTa₂O₆, LaLuO₃ and a bismuth borate.", "electronic_dielectric_constant": 3.53, "static_dielectric_constant": 10.3, "mean_born_charges_e": {"Ga": 2.91, "In": 3.17, "O": -1.94, "Si": 3.23, "Zn": 2.09}}, "run_times": ["r²SCAN+rVV10 relaxation, perturbation theory with a field and Allen–Feldman sums in our DFT code (97 atoms): 509 s on 16 vCPUs (AMD EPYC)."]}